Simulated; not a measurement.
{"formula": "KLuFeO3", "space_group": "Cmcm", "property": "effective masses", "method": {"name": "r²SCAN+U without spin–orbit coupling or phonons, as the bare bands' conductivity masses, averaged over each edge's carriers at 300 K", "program": "The DFT code and BoltzTraP2 26.3.1"}, "notes": ["A carrier's mass is the harmonic mean over directions.", "The distance to the next band is the least at one k-point, among the states within 0.1 eV of the edge.", "The masses are averaged over magnetic domains.", "r²SCAN puts lutetium's filled 4f level too high, so it may form the valence top here or mix into it, where a real crystal's doesn't.", "The moments are held in their order, which a real crystal may have lost at 300 K. Another order, even of nearly the same energy, can halve or double a heavy mass.", "Values are capped at 50 mₑ. A heavier mass is only rough, and the interpolation's noise can make it far too light.", "These masses can depend strongly on the U, and with the same U two codes differed by a quarter in one of our tests. Real carriers in such a crystal may hop as small polarons, which are left out.", "The remaining notes are on the crystal's structure and ground state.", "In our tests on oxides, the gap in r²SCAN with a U missed measured ones by 0.5 eV on average, and was about as often too wide as too narrow.", "r²SCAN+U can choose the wrong magnetic order, or give one to a crystal that really has none."], "caution": "Some of these results are doubtful; see the notes after them.", "values": {"electron_mass_mₑ": 0.64, "electron_masses_by_direction_mₑ": {"along a": 0.56, "along b": 0.6, "along c": 0.8}, "electron_density_of_states_mass_mₑ": 0.63, "effective_density_of_conduction_states_at_300_K_per_cm3": 1.2e+19, "distance_to_the_next_conduction_band_of_its_spin_eV": 0.66, "hole_mass_mₑ": 19, "hole_masses_by_direction_mₑ": {"along a": 7.9, "along c": "over 50", "along b": "over 50"}, "hole_density_of_states_mass_mₑ": 23, "effective_density_of_valence_states_at_300_K_per_cm3": 2.7e+21, "distance_to_the_next_valence_band_of_its_spin_eV": 0.0}, "structure": {"cell": {"a": 3.466, "b": 12.9, "c": 8.857}, "sites": [["K", "4c", 0, 0.3117, 0.25], ["Lu", "4a", 0, 0, 0], ["Fe", "4c", 0, 0.5862, 0.25], ["O", "4c", 0, 0.9843, 0.25], ["O", "8f", 0, 0.3923, 0.5391]], "relaxed_in": "r²SCAN+U (U = 2.5 eV on Fe)", "starting_structure": "a calculated one from the Open Quantum Materials Database"}, "ground_state": {"method": "r²SCAN+U", "program": "dft", "energy_above_hull_meV_per_atom": 162, "magnetic_order": "antiferromagnetic"}, "notes_on_the_results": {"notes": ["Holes: 7.86 mₑ along a, 51 along c and 130 along b, with a harmonic mean of 19.4. Their density-of-states mass, with all bands and valleys, is 22.8 mₑ. Two bands of one spin meet at the edge, to within 5 meV.", "The magnetic cell is twice as large as the crystal's primitive cell. That folds the bands, so the next band can be the same one, brought from another wavevector.", "The remaining notes are on the crystal's structure and ground state.", "The lowest calculated mixture of competing phases rests on the fitted energy of Fe, with which that metal's compounds are usually off by 0.1 eV for each of its atoms, and seldom by over 0.3. Alloys and other metal-rich compounds of Fe are left out in r²SCAN+U, and one of them might lower the mixture."], "on_the_method": {"known_error": "We have no test on magnets or on bands as narrow as its holes', whose masses depend strongly on the functional and the U, and whose real carriers often hop as small polarons."}}, "run_times": {"this_property": ["r²SCAN+U single point with band energies, 7 runs (24 atoms, 120 k-points, spin-polarised): from 39 s (bands at 104 k-points) to 4.1 min (bands at 291 k-points) on 16 vCPUs, summing to 16 min.", "BoltzTraP2, band interpolation and Boltzmann transport (24 atoms, 12 bands, 407 irreducible k-points): 8 s on 4 vCPUs (AMD EPYC).", "Together these used 4.2 vCPU-hours."]}}